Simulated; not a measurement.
{"formula": "Fe3NiSi", "space_group": "P2_13", "property": "electric field gradients and quadrupole couplings", "method": {"name": "r²SCAN", "program": "our DFT code", "known_error": "In our tests on 74 crystals, none a known magnet or with a U, 83 quadrupole couplings lay typically 10% from the measured ones, but small ones can be far off, and in four salts with nearly degenerate d orbitals Fe's Mössbauer splittings were mostly 1.6 to 3 times too large."}, "notes": ["The gradients are for atoms at rest. Vzz is the tensor's principal value of largest size. A coupling is the size of eQVzz/h, for the isotope's tabulated quadrupole moment Q (Stone, IAEA, INDC(NDS)-0833, 2021).", "The gradient at Ni is less sure than the known error says. In our repeats of gradients over 0.3 × 10²¹ V/m² that passed our other checks, our DFT code's and VASP's sizes differed by over a quarter at 17 of 48 sites of Ni and 12 of 44 of Ir, against 4% of all others.", "The gradients are those of the magnetic state, whose order, uneven filling of the orbitals or slight distortion can give a site a gradient or an asymmetry that the structure's symmetry forbids. Where it makes a site's atoms differ, the largest is given. An NQR line leaves out the hyperfine field of that order, which would split it.", "The remaining notes are on the crystal's structure and ground state.", "r²SCAN puts the magnetic metals Cr, Fe and Co too low in energy beside many of their compounds, so one that has been made can seem unstable, most of all where that element is among its competing phases.", "r²SCAN can give a metal moments that are too large, or that the real one lacks, and can choose the wrong order."], "caution": "Some of these results are doubtful; see the notes after them.", "values": {"sites": {"Fe": {"Vzz_1e21_V_per_m2": 3.19, "asymmetry": 0.38}, "Ni": {"Vzz_1e21_V_per_m2": -2.11, "asymmetry": 0.0, "Vzz_axis": "along ⟨111⟩", "isotope": "61Ni", "quadrupole_coupling_size_MHz": 8.26, "highest_NQR_line_MHz": 4.13}, "Si": {"Vzz_1e21_V_per_m2": 0.38, "asymmetry": 0.0}}}, "structure": {"cell": {"a": 6.138}, "sites": [["Fe", "12b", 0.0433, 0.1277, 0.7962], ["Ni", "4a", 0.5658, 0.5658, 0.5658], ["Si", "4a", 0.1838, 0.1838, 0.1838]], "relaxed_in": "r²SCAN", "starting_structure": "a calculated one from the Materials Project"}, "ground_state": {"method": "r²SCAN", "program": "our DFT code", "energy_above_hull_meV_per_atom": 4, "magnetic_order": "ferromagnetic"}, "notes_on_the_results": {"notes": ["Among the atoms of Ni, Vzz lies along 4 different directions.", "By Löwdin's projections, Ni's d orbitals hold 8.87 electrons, and dxy + dx²−y² − (dxz + dyz)/2 − dz² is −0.04, with z along the axis of Vzz. These counts move charge from anions to cations, so they compare only between sites with like neighbours, and to about 0.03 electron. A positive imbalance makes Vzz more positive, but uneven p orbitals, which aren't counted, often outweigh it.", "At Fe and Si, a coarser mesh of k-points may change the gradient by up to a quarter, or by 0.04 × 10²¹ V/m² where it is small."]}, "run_times": {"this_property": ["Our DFT code, r²SCAN single point with electric field gradients, 2 runs (20 atoms, spin-polarised): 57 s (432 k-points) and 2.0 min (864 k-points) on 16 vCPUs (Intel Xeon).", "Our DFT code, r²SCAN single point (20 atoms, 432 k-points, spin-polarised): 77 s on 16 vCPUs (Intel Xeon).", "Together these used 68 vCPU-minutes."]}}